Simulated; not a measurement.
{"formula": "C17H11NO", "space_group": "Pc", "property": "electric field gradients and quadrupole couplings", "method": {"name": "r²SCAN+rVV10", "program": "dft", "known_error": "In our tests on 74 crystals, 83 quadrupole couplings of various elements lay typically 10% from the measured ones, and within 25% four times in five, though small ones can be far off."}, "notes": ["The gradients are for atoms at rest. Vzz is the tensor's principal value of largest size. A coupling is the size of eQVzz/h, for the isotope's tabulated quadrupole moment Q (Stone, IAEA, INDC(NDS)-0833, 2021). A site's number counts its element's sites in the structure's order.", "Our tests had no ²H, and no ¹⁴N in a molecule. Where water or a CH₃, NH₃ or NH₄ group turns, a measured coupling is an average, and can be far smaller."], "caution": "The crystal's structure or ground state is in some doubt; see the notes after the results.", "values": {"sites": {"C1": {"Vzz_1e21_V_per_m2": 2.8, "asymmetry": 0.17}, "C2": {"Vzz_1e21_V_per_m2": 2.93, "asymmetry": 0.17}, "C3": {"Vzz_1e21_V_per_m2": -1.6, "asymmetry": 0.23}, "C4": {"Vzz_1e21_V_per_m2": 2.39, "asymmetry": 0.73}, "C5": {"Vzz_1e21_V_per_m2": 2.81, "asymmetry": 0.21}, "C6": {"Vzz_1e21_V_per_m2": 2.79, "asymmetry": 0.16}, "C7": {"Vzz_1e21_V_per_m2": -3.7, "asymmetry": 0.09}, "C8": {"Vzz_1e21_V_per_m2": 2.84, "asymmetry": 0.21}, "C9": {"Vzz_1e21_V_per_m2": 2.49, "asymmetry": 0.27}, "C10": {"Vzz_1e21_V_per_m2": 2.53, "asymmetry": 0.13}, "C11": {"Vzz_1e21_V_per_m2": 2.1, "asymmetry": 0.25}, "C12": {"Vzz_1e21_V_per_m2": 2.19, "asymmetry": 0.28}, "C13": {"Vzz_1e21_V_per_m2": 2.67, "asymmetry": 0.08}, "C14": {"Vzz_1e21_V_per_m2": -3.42, "asymmetry": 0.75}, "C15": {"Vzz_1e21_V_per_m2": -3.63, "asymmetry": 0.44}, "C16": {"Vzz_1e21_V_per_m2": 3.21, "asymmetry": 0.41}, "C17": {"Vzz_1e21_V_per_m2": 2.18, "asymmetry": 0.25}, "H1": {"Vzz_1e21_V_per_m2": 2.91, "asymmetry": 0.06, "isotope": "2H", "quadrupole_coupling_size_MHz": 0.201, "highest_NQR_line_MHz": 0.154}, "H2": {"Vzz_1e21_V_per_m2": 2.88, "asymmetry": 0.06, "isotope": "2H", "quadrupole_coupling_size_MHz": 0.199, "highest_NQR_line_MHz": 0.152}, "H3": {"Vzz_1e21_V_per_m2": 2.84, "asymmetry": 0.08, "isotope": "2H", "quadrupole_coupling_size_MHz": 0.196, "highest_NQR_line_MHz": 0.151}, "H4": {"Vzz_1e21_V_per_m2": 2.91, "asymmetry": 0.06, "isotope": "2H", "quadrupole_coupling_size_MHz": 0.201, "highest_NQR_line_MHz": 0.154}, "H5": {"Vzz_1e21_V_per_m2": 2.91, "asymmetry": 0.07, "isotope": "2H", "quadrupole_coupling_size_MHz": 0.201, "highest_NQR_line_MHz": 0.154}, "H6": {"Vzz_1e21_V_per_m2": 2.89, "asymmetry": 0.07, "isotope": "2H", "quadrupole_coupling_size_MHz": 0.2, "highest_NQR_line_MHz": 0.154}, "H7": {"Vzz_1e21_V_per_m2": 2.92, "asymmetry": 0.06, "isotope": "2H", "quadrupole_coupling_size_MHz": 0.202, "highest_NQR_line_MHz": 0.154}, "H8": {"Vzz_1e21_V_per_m2": 2.72, "asymmetry": 0.09, "isotope": "2H", "quadrupole_coupling_size_MHz": 0.188, "highest_NQR_line_MHz": 0.146}, "H9": {"Vzz_1e21_V_per_m2": 2.86, "asymmetry": 0.09, "isotope": "2H", "quadrupole_coupling_size_MHz": 0.197, "highest_NQR_line_MHz": 0.152}, "H10": {"Vzz_1e21_V_per_m2": 2.88, "asymmetry": 0.07, "isotope": "2H", "quadrupole_coupling_size_MHz": 0.199, "highest_NQR_line_MHz": 0.153}, "H11": {"Vzz_1e21_V_per_m2": 2.89, "asymmetry": 0.06, "isotope": "2H", "quadrupole_coupling_size_MHz": 0.2, "highest_NQR_line_MHz": 0.153}, "O": {"Vzz_1e21_V_per_m2": 14.6, "asymmetry": 0.35, "isotope": "17O", "quadrupole_coupling_size_MHz": 9.03, "highest_NQR_line_MHz": 2.65}, "N": {"Vzz_1e21_V_per_m2": -7.74, "asymmetry": 0.09, "Vzz_axis": "towards a neighbouring C", "isotope": "14N", "quadrupole_coupling_size_MHz": 3.83, "highest_NQR_line_MHz": 2.96}}}, "structure": {"cell": {"a": 3.727, "b": 5.708, "c": 26.777, "beta": 91.3}, "sites": [["C", "2a", 0, -0.0113, 0], ["C", "2a", 0.0118, 0.06, 0.5507], ["C", "2a", 0.1049, 0.2626, 0.9285], ["C", "2a", 0.1274, 0.2034, 0.9821], ["C", "2a", 0.1488, 0.1031, 0.0847], ["C", "2a", 0.2707, 0.3646, 0.0166], ["C", "2a", 0.265, 0.4784, 0.9147], ["C", "2a", 0.2793, 0.3151, 0.0673], ["C", "2a", 0.6202, 0.0873, 0.7115], ["C", "2a", 0.6771, 0.2558, 0.6754], ["C", "2a", 0.7224, 0.0166, 0.8074], ["C", "2a", 0.7309, 0.1359, 0.7608], ["C", "2a", 0.8402, 0.4707, 0.6872], ["C", "2a", 0.8823, 0.1628, 0.8421], ["C", "2a", 0.8971, 0.3528, 0.7712], ["C", "2a", 0.9374, 0.1234, 0.8938], ["C", "2a", 0.9541, 0.4766, 0.2357], ["H", "2a", 0.0817, 0.312, 0.2454], ["H", "2a", 0.1514, 0.0639, 0.1244], ["H", "2a", 0.3736, 0.4691, 0.5036], ["H", "2a", 0.3887, 0.4434, 0.0934], ["H", "2a", 0.4925, 0.078, 0.202], ["H", "2a", 0.5911, 0.2212, 0.6371], ["H", "2a", 0.6143, 0.1539, 0.316], ["H", "2a", 0.8217, 0.0407, 0.4057], ["H", "2a", 0.8885, 0.1409, 0.4745], ["H", "2a", 0.8792, 0.4018, 0.1578], ["H", "2a", 0.9112, 0.2272, 0.5636], ["O", "2a", -0.0096, 0.3691, 0.8204], ["N", "2a", 0.4079, 0.3461, 0.4064]], "relaxed_in": "r²SCAN+rVV10", "starting_structure": "a measured one from the Crystallography Open Database"}, "ground_state": {"method": "r²SCAN+rVV10", "program": "dft", "energy_above_hull_meV_per_atom": 239, "magnetic_order": "none"}, "notes_on_the_results": {"notes": ["Among the atoms of N, Vzz lies along 2 different directions.", "By Löwdin's projections, N's p orbital along the axis of Vzz holds 1.49 electrons, and the two across it 1.12 each on average. These counts move charge from anions to cations, so they compare only between sites with like neighbours, and to about 0.03 electron. In our tests such counts followed large changes of a gradient, but not always those of about 10%.", "The remaining notes are on the crystal's structure and ground state.", "In our tests on crystals of molecules, so narrow a gap in r²SCAN+rVV10 was typically 25 to 40% narrower than HSE06's, which may itself be too narrow."]}, "run_times": {"this_property": ["r²SCAN+rVV10 single point with electric field gradients (60 atoms, 70 k-points): 72 s on 16 vCPUs (Intel Xeon).", "r²SCAN+rVV10 single point (60 atoms, 70 k-points): 65 s on 16 vCPUs (Intel Xeon).", "Together these used 37 vCPU-minutes."]}}